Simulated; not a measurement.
{"formula": "PbCoBr4", "space_group": "Cmcm", "property": "effective masses", "method": {"name": "r²SCAN+U+rVV10 without spin–orbit coupling or phonons, as the bare bands' conductivity masses, averaged over each edge's carriers at 300 K", "program": "The DFT code and BoltzTraP2 26.3.1"}, "notes": ["A carrier's mass is the harmonic mean over directions.", "The distance to the next band is the least at one k-point, among the states within 0.1 eV of the edge.", "The masses are averaged over magnetic domains.", "Spin–orbit coupling on its heavy atoms can change the masses markedly.", "The moments are held in their order, which a real crystal may have lost at 300 K. Another order, even of nearly the same energy, can halve or double a heavy mass.", "These masses can depend strongly on the U, and with the same U two codes differed by a quarter in one of our tests. Real carriers in such a crystal may hop as small polarons, which are left out.", "The remaining notes are on the crystal's structure and ground state.", "In our tests on five chlorides and bromides, the gap in r²SCAN with a U was up to 1.5 eV too narrow.", "With spin–orbit coupling a gap in r²SCAN+U+rVV10 is usually too narrow, so it needn't be nearer the real one than the gap without.", "r²SCAN+U+rVV10 can choose the wrong magnetic order, or give one to a crystal that really has none."], "caution": "Some of these results are doubtful; see the notes after them.", "values": {"electron_mass_mₑ": 14, "electron_masses_by_direction_mₑ": {"along c": 9.1, "along b": 16, "along a": 21}, "electron_density_of_states_mass_mₑ": 11, "effective_density_of_conduction_states_at_300_K_per_cm3": 8.8e+20, "distance_to_the_next_conduction_band_of_its_spin_eV": 0.0, "hole_mass_mₑ": 1.2, "hole_masses_by_direction_mₑ": {"along c": 0.89, "along b": 1.0, "along a": 2.3}, "hole_density_of_states_mass_mₑ": 1.7, "effective_density_of_valence_states_at_300_K_per_cm3": 5.7e+19, "distance_to_the_next_valence_band_of_its_spin_eV": 0.0}, "structure": {"cell": {"a": 7.91, "b": 10.467, "c": 9.4}, "sites": [["Pb", "4a", 0, 0, 0], ["Co", "4c", 0, 0.3811, 0.25], ["Br", "8f", 0, 0.2849, 0.0189], ["Br", "8g", 0.2531, 0.5167, 0.25]], "relaxed_in": "r²SCAN+U+rVV10 (U = 2.3 eV on Co)", "starting_structure": "a calculated one from the Alexandria database"}, "ground_state": {"method": "r²SCAN+U+rVV10", "program": "dft", "energy_above_hull_meV_per_atom": 80, "magnetic_order": "antiferromagnetic"}, "notes_on_the_results": {"notes": ["The magnetic cell is twice as large as the crystal's primitive cell. That folds the bands, so the next band can be the same one, brought from another wavevector."], "on_the_method": {"known_error": "We have no test on magnets or on bands as narrow as its electrons', whose masses depend strongly on the functional and the U, and whose real carriers often hop as small polarons."}}, "run_times": {"this_property": ["r²SCAN+U+rVV10 single point with band energies, 7 runs (24 atoms, 64 k-points, spin-polarised): from 24 s (bands at 30 k-points) to 4.1 min (bands at 320 k-points) on 16 vCPUs, summing to 14 min.", "BoltzTraP2, band interpolation and Boltzmann transport (24 atoms, 26 bands, 553 irreducible k-points): 15 s on 4 vCPUs (Intel Xeon).", "Together these used 3.8 vCPU-hours."]}}